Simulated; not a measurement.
{"formula": "SrAuSi3", "space_group": "I4mm", "property": "vacancy", "of": {"defect": "Si vacancy", "site": ["Si", "4b", 0, 0.5, 0.2431], "charge": 0}, "method": {"name": "r²SCAN supercell, relaxed in a fixed cell", "program": "dft", "known_error": "In 25 pure metals the vacancy's energy was 0.3 eV from the measured one on average and up to 1.1 eV off; no alloy or metallic compound was checked, and of magnetic compounds only two oxides, whose O vacancies were 0.3 and 0.9 eV too high."}, "notes": ["It is in a supercell of 50 atoms that repeats every 9.9 Å.", "Its cell was run without spin, so no moment was looked for.", "An element's sites are numbered in the order in which the structure lists them.", "The values leave out spin–orbit coupling."], "caution": "Some of these results are doubtful; see the notes after them.", "values": {"formation_energy_with_its_atom_put_in_its_element_eV": 0.37, "the_same_with_no_atom_moved_eV": 0.63, "element_as": "Si (space group Fd-3m)", "change_of_net_moment_muB": null}, "structure": {"cell": {"a": 4.42, "c": 9.936}, "sites": [["Sr", "2a", 0, 0, 0], ["Au", "2a", 0, 0, 0.3656], ["Si", "2a", 0, 0, 0.6195], ["Si", "4b", 0, 0.5, 0.2431]], "relaxed_in": "r²SCAN", "starting_structure": "a calculated one from the Materials Project"}, "ground_state": {"method": "r²SCAN", "program": "dft", "energy_above_hull_meV_per_atom": 77, "magnetic_order": "none"}, "notes_on_the_results": {"notes": ["Of the sites that DFT relaxed, the cheapest is Si2.", "Relaxing moves the nearest atoms: 2 Au by 0.11 Å outwards; 2 Si by 0.09 Å outwards.", "A learned potential (PET-OMat) gave DFT its first guess, and found no other low minimum by pushing the atoms around this vacancy. A further site was relaxed only with that potential, which puts Si1 higher, though it can misrank them.", "The crystal lies above a mixture that has elemental Si, so Si's chemical potential in it may be above the element's, which would raise the energy by as much."]}, "run_times": {"this_property": ["The learned potential PET-OMat, relaxations of a supercell with a vacancy (49 atoms, 2 defect positions): 33 s on 16 vCPUs (Intel Xeon).", "r²SCAN relaxation in a fixed cell, 2 runs (18 k-points): 49 s (49 atoms, 5 steps) and 64 s (50 atoms, 4 steps) on 16 vCPUs (Intel Xeon).", "r²SCAN single point, 2 runs (5 atoms): 10 s (180 k-points) and 35 s (1,500 k-points) on 4 vCPUs.", "r²SCAN single point, 2 runs (49 atoms): 33 s (18 k-points) and 3.8 min (150 k-points) on 16 vCPUs (Intel Xeon).", "Together these used 1.9 vCPU-hours.", "Its runs, timed or not, include those on the perfect crystal, but not any shared ones behind its element's energy."]}}